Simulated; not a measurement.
{"formula": "Cd3(BO3)2", "space_group": "Pnnm", "property": "electronic permittivity and Born charges", "method": {"name": "HSE06 perturbation theory, with the ions held, on the structure from r²SCAN", "program": "dft", "known_error": "In our tests of HSE06 on 19 crystals without moments, the electronic permittivity was typically 2% from the measured one, and at worst 35% too low."}, "notes": ["The indices and the reflectance, at normal incidence, hold well below the gap and above the vibrations, and the polarisability is by Clausius and Mossotti's relation. A single permittivity is a mean over directions, and the single index and the reflectance follow from the mean electronic permittivity. The principal indices are listed lowest first, and the birefringence is their spread.", "Tensors have x along a and y in the plane of a and b, and a Born tensor is that of the atom at its site's listed position, with a row for each direction of the field. An element's sites are numbered in the structure's order.", "The structure's stability wasn't tested in HSE06.", "The remaining notes are on the crystal's structure and ground state.", "The gap of an oxide of Zn, Cd, In or tetravalent Sn in r²SCAN is often half the real one."], "structure": {"cell": {"a": 4.789, "b": 5.994, "c": 9.033}, "sites": [["Cd", "2a", 0, 0, 0], ["Cd", "4f", 0, 0.5, 0.1886], ["B", "4g", 0.4655, 0.2594, 0], ["O", "4g", 0.2576, 0.6803, 0], ["O", "8h", 0.1793, 0.7179, 0.3692]], "relaxed_in": "r²SCAN", "starting_structure": "a measured one from the Crystallography Open Database"}, "values": {"electronic_permittivity": 3.32, "refractive_index": 1.82, "principal_refractive_indices": [1.81, 1.812, 1.844], "birefringence": 0.033, "reflectance_below_the_gap": 0.085, "electronic_polarisability_Å3_per_formula_unit": 13.5, "electronic_permittivity_tensor": [[3.4, 0, 0], [0, 3.28, 0], [0, 0, 3.28]], "born_charges_e": [{"site": "Cd1", "mean": 2.35, "tensor": [[2.62, 0.15, 0], [0.14, 2.66, 0], [0, 0, 1.77]]}, {"site": "Cd2", "mean": 2.49, "tensor": [[2.3, 0.04, 0], [-0.04, 2.5, 0], [0, 0, 2.68]]}, {"site": "B", "mean": 2.12, "tensor": [[2.9, 0.66, 0], [0.68, 1.0, 0], [0, 0, 2.46]]}, {"site": "O1", "mean": -1.96, "tensor": [[-2.78, -0.26, 0], [-0.27, -1.75, 0], [0, 0, -1.36]]}, {"site": "O2", "mean": -1.91, "tensor": [[-1.86, -0.02, 0.33], [0.03, -1.54, -0.19], [0.3, -0.14, -2.33]]}]}, "ground_state": {"method": "r²SCAN", "program": "dft", "energy_above_hull_meV_per_atom": 0, "magnetic_order": "none"}, "run_times": {"this_property": ["HSE06 single point (22 atoms, 16 k-points): 14 s on 16 vCPUs (AMD EPYC).", "HSE06 DFPT permittivity and Born charges with their ground state (22 atoms, 16 k-points): 4.7 min on 16 vCPUs (Intel Xeon).", "Together these used 79 vCPU-minutes."]}}